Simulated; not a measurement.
{"formula": "Ba2ZrO4", "space_group": "I4/mmm", "property": "lattice thermal conductivity", "of": {"temperature_K": 300}, "method": {"name": "the phonons' Boltzmann equation with three-phonon, four-phonon and isotope scattering, and wave-like tunnelling between branches, on forces from r²SCAN", "program": "The DFT code, phono3py 4.13 and FourPhonon 1.3, with our own scripts for the force constants", "known_error": "In our test of r²SCAN near 300 K on 7 crystals with such strongly damped phonons, it was typically a factor of 1.4 from the measured value, and mostly too low."}, "notes": ["The conductivity is a mean over directions, for the perfect lattice as it is at 0 K, whether or not that survives to this temperature.", "The force constants were fitted to the forces in 98 randomly displaced supercells, with Born charges found by perturbation theory with r²SCAN.", "The strongest bonds set the cubic forces' share, which says little of a loosely held atom.", "The carriers' medians are weighted by the heat that each mode carries, and that of the free path needn't be the product of the other two. These medians follow whichever modes still carry the heat, so more scattering can raise them.", "Branches are counted from the lowest at each wavevector.", "The phonons' mesh has 1,690 wavevectors, and a listed mode's share of the heat is that of all its equivalent wavevectors together. The modes nearest Γ also stand for the longer waves that the mesh misses, so their shares, and those of the lowest frequencies, depend on the mesh. The four-phonon rates are sampled at random, so the lifetime and share of a mode that is scattered mostly that way can be far off.", "Tunnelling between branches is in the conductivity, and is left out of the shares of the heat and of the medians. Tunnelling isn't calculated again for any figure in grains, with one isotope or without four-phonon scattering.", "The grains' walls are taken to scatter every phonon.", "Wavevectors q are in the reciprocal axes of the conventional cell.", "The remaining notes are on the crystal's structure and ground state.", "The gap in r²SCAN is typically 20 to 30% too narrow, by our tests."], "caution": "Some of these results are doubtful; see the notes after them.", "values": {"conductivity_W_per_m_K": 3.7, "conductivity_by_axis_W_per_m_K": {"a": 4.0, "b": 4.0, "c": 3.1}, "isotopically_pure_conductivity_W_per_m_K": 3.7, "conductivity_in_100_nm_grains_W_per_m_K": 2.8, "lattice_thermal_diffusivity_mm2_per_s": 1.7, "isochoric_heat_capacity_MJ_per_m3_K": 2.1, "heat_carriers": {"median_free_path_nm": 13, "median_speed_km_per_s": 2.9, "median_lifetime_ps": 4.1, "percent_of_heat_capacity_that_carries_half_the_heat": 1.5}, "frequency_below_which_heat_is_carried_cm-1": {"50%": 71, "90%": 312}, "percent_of_heat_by_frequency_cm-1": {"0 to 50": 40, "50 to 100": 18, "100 to 150": 8, "150 to 200": 6, "200 to 250": 6, "250 to 300": 10, "300 to 350": 5, "350 to 400": 2, "over 400": 5}, "percent_of_heat_by_branch": {"1": 17, "2": 17, "3": 18, "4": 1, "5": 8, "6": 1, "7 to 21": 37}, "modes_that_carry_the_most_heat": [{"branch": 3, "at": "q = (1/13, 0, 1/5)", "equivalent_wavevectors": 8, "frequency_cm-1": 44, "speed_km_per_s": 5.3, "lifetime_ps": 21, "percent_of_heat": 4.8}, {"branch": 3, "at": "q = (1/13, 0, 0)", "equivalent_wavevectors": 4, "frequency_cm-1": 36, "speed_km_per_s": 5.6, "lifetime_ps": 27, "percent_of_heat": 4.1}, {"branch": 2, "at": "q = (1/13, 0, 0)", "equivalent_wavevectors": 4, "frequency_cm-1": 19, "speed_km_per_s": 3.0, "lifetime_ps": 80, "percent_of_heat": 3.6}, {"branch": 1, "at": "q = (1/13, 0, 1/5)", "equivalent_wavevectors": 8, "frequency_cm-1": 23, "speed_km_per_s": 2.9, "lifetime_ps": 52, "percent_of_heat": 3.3}, {"branch": 1, "at": "q = (1/13, 0, 0)", "equivalent_wavevectors": 4, "frequency_cm-1": 17, "speed_km_per_s": 2.8, "lifetime_ps": 54, "percent_of_heat": 2.2}, {"branch": 3, "at": "q = (0, 0, 1/5)", "equivalent_wavevectors": 2, "frequency_cm-1": 28, "speed_km_per_s": 5.7, "lifetime_ps": 36, "percent_of_heat": 2.1}, {"branch": 2, "at": "q = (0, 0, 1/5)", "equivalent_wavevectors": 2, "frequency_cm-1": 14, "speed_km_per_s": 2.7, "lifetime_ps": 130, "percent_of_heat": 1.7}, {"branch": 1, "at": "q = (0, 0, 1/5)", "equivalent_wavevectors": 2, "frequency_cm-1": 14, "speed_km_per_s": 2.7, "lifetime_ps": 130, "percent_of_heat": 1.7}], "heat_capacity_weighted_anharmonic_linewidth_percent_of_frequency": 4.5, "cubic_forces_at_classical_thermal_displacements_percent_of_harmonic": 16, "four_phonon_percent_of_heat_carrying_phonons_scattering": 17, "tunnelling_percent_of_conductivity": 8}, "structure": {"cell": {"a": 4.196, "c": 13.475}, "sites": [["Ba", "4e", 0, 0, 0.3526], ["Zr", "2a", 0, 0, 0], ["O", "4c", 0, 0.5, 0], ["O", "4e", 0, 0, 0.1572]], "relaxed_in": "r²SCAN", "starting_structure": "a calculated one from the Materials Project"}, "ground_state": {"method": "r²SCAN", "program": "dft", "energy_above_hull_meV_per_atom": 0, "magnetic_order": "none"}, "notes_on_the_results": {"notes": ["The conductivity would be 23% higher without four-phonon scattering, and 1% lower in the relaxation-time approximation.", "Our own correction for the longest sound waves, which phono3py's mesh samples poorly, gives 11% of the conductivity.", "At 300 K its phonons are strongly damped. Heat then also shifts their frequencies, which is left out, and can change the value by a third or more.", "A separate calculation of its harmonic spectrum, by frozen waves, found no imaginary mode at its own wavevectors."]}, "run_times": {"this_property": ["Drawing of randomly displaced supercells: 1 s on 4 vCPUs (AMD EPYC).", "r²SCAN single point, 100 runs: from 5 s (28 atoms, 4 k-points) to 37 s (35 atoms, 12 k-points) on 4 vCPUs, summing to 26 min.", "r²SCAN single point (35 atoms, 2×2×2 k-mesh): 5 s on 16 vCPUs (AMD EPYC).", "r²SCAN single point (28 atoms, 2×2×2 k-mesh): 2 s on one H100 GPU.", "r²SCAN DFPT permittivity and Born charges with their ground state (7 atoms, 72 k-points, 72-point k-mesh for the field's response in a reduced basis): 43 s on 4 vCPUs (AMD EPYC).", "phono3py and FourPhonon, phonon Boltzmann transport with three-phonon scattering and randomly sampled four-phonon processes, after a fit of force constants to given forces (7 atoms, 1,690 three-phonon q-points): 4.2 min on 16 vCPUs (AMD EPYC).", "Together these used 2.9 vCPU-hours and 2 s of an H100."]}}